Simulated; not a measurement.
{"formula": "CeZnAsN", "space_group": "R-3m", "property": "band gap", "method": {"name": "HSE06, without phonons or spin–orbit coupling, but for the values that name the coupling", "program": "dft", "known_error": "In our three tests on gaps that end in an empty f level, HSE06 without spin–orbit coupling lay 0 to 1.1 eV above the measured optical gap."}, "notes": ["Coordinates of k are in the reciprocal axes of the conventional cell."], "values": {"band_gap_eV": 0.84, "gap_type": "indirect", "valence_top_at": "zone-boundary point k = (0, 0, 1.5)", "conduction_bottom_at": "Γ", "least_direct_gap_eV": 0.9, "least_direct_gap_at": "Γ", "band_gap_with_spin_orbit_eV": 0.8}, "structure": {"cell": {"a": 4.004, "c": 31.461}, "sites": [["Ce", "6c", 0, 0, 0.1227], ["Zn", "6c", 0, 0, 0.3045], ["As", "6c", 0, 0, 0.3878], ["N", "6c", 0, 0, 0.1939]], "relaxed_in": "r²SCAN", "starting_structure": "a calculated one, made by putting other elements into a structure from the Materials Project or the Crystallography Open Database and relaxing it with the learned potential PET-OMat"}, "ground_state": {"method": "r²SCAN", "program": "dft", "energy_above_hull_meV_per_atom": 0, "band_gap_eV": 0.39, "magnetic_order": "none"}, "notes_on_the_results": {"notes": ["At their nearest, the two edges' k-points lie 0.30 Å⁻¹ apart.", "The gap with spin–orbit coupling is HSE06's, less the 0.04 eV that the coupling takes from the gap in r²SCAN on this structure."]}, "run_times": {"this_property": ["HSE06 single point with band energies (8 atoms, 98 k-points, bands at 2 k-points): 29 s on 16 vCPUs (AMD EPYC).", "HSE06 single point (8 atoms, 98 k-points): 28 s on 16 vCPUs (Intel Xeon).", "r²SCAN+SOC single point with band energies (8 atoms, 98 k-points, with a search for the band edges over many further k-points): 10 s on 16 vCPUs (Intel Xeon).", "Together these used 18 vCPU-minutes.", "Of these, the runs added for a study of the band edges with spin–orbit coupling (methods run: r²SCAN+SOC) used 2.7 vCPU-minutes.", "A calculation may also rest on runs that weren't added for it."]}}